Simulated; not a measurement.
{"material": "amorphous Al₅₁Ta₂₅Zr₂₄ oxide", "family": "amorphous high-κ oxides", "design": {"base": "Al", "second": "Zr", "second_percent": 24, "third": "Ta", "third_percent": 25, "fourth": null, "fourth_percent": 0, "nitrogen": 0}, "nominal_atomic_percent": {"Al": 17.77, "O": 65.16, "Ta": 8.71, "Zr": 8.36}, "method": "One cell of this glass, which learned potentials quenched from the melt and DFT then relaxed. One cell's values scatter about the glass's. Springs kept the hot anions from pairing. So fast a quench leaves more disorder than a real glass has, and the composition may really crystallise or unmix. VASP then calculated the cells in r²SCAN+rVV10 at one k-point, without spin. A cell counts as relaxed if no force is over 0.15 eV/Å. A learned potential proposes how the ions follow a strain or a field, and directions in which it slides are pinned. That can leave one cell's modulus a fifth too high. The moduli are Voigt's averages, an upper bound. Neighbours are counted within 1.32 times the cation's usual distance to its three nearest anions, and their means are over the cations. The mean bond length averages each kind of bond's median. The formation energy is from the elements' crystals and molecules, whose runs had their own cutoff and k-meshes, with no correction. The electrons' responses are plain r²SCAN's. The spectrum is of independent electrons on a finer mesh, with the empty bands raised by HSE06's shift. Tauc's line is fitted where α is 30,000 to 200,000 per cm, and no gap is given where it ends well below the cells' lowest transitions. The index is at 633 nm, from ε∞ in a finite field, with that spectrum's dispersion.", "check_against_measurements": {"summary": "Against measurements on dense films and bulk glasses of oxides and oxynitrides, this method's mean error, and its root-mean-square error in a change, were: density 1% low and 5% (45 cases); Young's modulus 18% low and 21% (29 cases); index 1% high and 3% (34 cases); dielectric constant κ 3% low and 37% (76 cases); Tauc gap 13% low and 23% (31 cases, and 1 with no value). Over amorphous materials of all sorts, they were 1% high and 2% for 50 bond lengths, and 1% high and 13% for 53 coordination numbers. No formation energy or thermal conductivity was compared.", "properties": {"density": {"bar": "met", "least_change_taken_as_resolved": "12%"}, "Young's modulus": {"bar": "missed, with an error in a change of 21% (23% among films), against a bar of 11% and 64% for predicting no change", "least_change_taken_as_resolved": "26%"}, "refractive index": {"bar": "missed, with an error in a change of 4.1% among films, against a bar of 3.5% and 19% for predicting no change", "least_change_taken_as_resolved": "7%"}, "dielectric constant κ": {"bar": "missed, with an error in a change of 37% (45% among films), against a bar of 15% and 90% for predicting no change", "least_change_taken_as_resolved": "57%"}, "Tauc gap": {"bar": "missed, with an error in a change of 23%, against a bar of 9% and 39% for predicting no change", "least_change_taken_as_resolved": "26%"}, "mean bond length": {"bar": "missed, with an error in a change of 2.7% among films, against a bar of 2% and 22% for predicting no change", "least_change_taken_as_resolved": "4%"}, "mean coordination number": {"bar": "missed, with an error in a change of 13% (15% among films), against a bar of 10% and 69% for predicting no change", "least_change_taken_as_resolved": "17%"}}}, "atoms_in_the_cell": {"Al": 18, "O": 63, "Ta": 8, "Zr": 8}, "density_g_per_cm3": 5.171, "youngs_modulus_gpa": 148.269, "mean_coordination": 5.235, "mean_bond_length_angstrom": 1.944, "formation_energy_ev_per_atom": -3.258, "static_dielectric_constant": 12.75, "refractive_index": 1.919, "tauc_gap_ev": 5.116, "bulk_modulus_gpa": 121.304, "shear_modulus_gpa": 57.19, "electronic_dielectric_constant": 3.576, "hse06_gap_between_levels_at_gamma_ev": 5.29, "failures": [], "structure_from_the_learned_potential": {"cubic_cell_side_angstrom": 10.597, "positions_angstrom": {"Al": [[2.007, 2.605, 2.036], [3.021, 7.451, 6.571], [0.22, 1.731, 0.136], [4.11, 5.595, 2.065], [2.123, 5.37, 8.088], [9.811, 3.345, 3.012], [8.358, 10.141, 4.857], [2.419, 10.414, 0.606], [5.404, 10.193, 0.264], [9.618, 4.807, 5.62], [6.248, 7.917, 1.22], [2.977, 3.752, 10.08], [10.298, 3.164, 7.827], [0.628, 9.212, 5.354], [9.722, 6.102, 8.199], [9.267, 7.49, 10.493], [7.81, 10.471, 8.498], [1.994, 4.845, 4.997]], "O": [[2.948, 0.961, 5.716], [1.158, 0.379, 9.87], [9.513, 5.697, 10.156], [8.738, 10.148, 3.156], [1.589, 5.91, 3.656], [4.477, 9.329, 3.725], [4.376, 1.398, 8.452], [5.961, 1.295, 2.999], [1.764, 2.754, 0.21], [4.665, 3.326, 10.413], [7.504, 7.427, 0.045], [6.817, 2.12, 0.74], [2.226, 8.268, 5.194], [2.867, 3.716, 8.242], [8.207, 1.139, 5.463], [2.341, 8.901, 10.076], [6.899, 6.512, 5.168], [6.526, 7.19, 2.799], [4.794, 6.721, 8.759], [7.346, 9.037, 7.676], [4.855, 8.546, 0.192], [10.14, 8.6, 0.854], [8.88, 3.656, 6.8], [6.648, 9.748, 1.489], [5.159, 6.203, 0.663], [10.13, 3.272, 1.282], [2.599, 5.741, 6.363], [5.465, 4.435, 2.689], [9.519, 10.219, 8.826], [4.036, 0.584, 0.664], [8.487, 2.217, 3.024], [3.172, 4.052, 1.802], [9.822, 2.732, 9.488], [1.079, 9.527, 7.114], [0.55, 3.997, 5.559], [6.912, 9.127, 4.987], [9.322, 0.733, 0.878], [9.201, 4.762, 3.909], [1.193, 0.921, 1.627], [2.87, 6.9, 1.45], [7.589, 1.566, 7.965], [9.69, 6.379, 6.389], [7.219, 4.083, 9.611], [2.373, 7.266, 8.235], [2.106, 9.285, 2.08], [9.445, 9.047, 5.705], [0.635, 0.276, 4.551], [0.854, 2.799, 3.43], [5.793, 3.388, 7.463], [0.608, 1.911, 6.975], [6.484, 0.153, 9.636], [7.906, 6.362, 8.125], [3.394, 1.794, 2.936], [7.966, 4.823, 1.601], [2.586, 5.489, 9.91], [0.385, 4.838, 8.136], [0.396, 8.364, 3.641], [5.513, 1.547, 5.703], [6.942, 3.819, 4.92], [2.883, 3.327, 5.211], [4.675, 7.804, 6.142], [4.079, 6.685, 3.621], [10.17, 7.682, 8.929]], "Ta": [[7.766, 0.86, 1.963], [5.501, 7.884, 4.478], [7.202, 2.515, 6.219], [3.434, 7.263, 10.1], [1.336, 1.947, 5.262], [2.219, 7.652, 3.225], [8.793, 4.072, 0.139], [0.587, 9.413, 8.853]], "Zr": [[4.948, 2.679, 1.782], [6.431, 6.008, 9.481], [6.035, 2.194, 9.26], [8.002, 7.726, 6.444], [4.445, 0.653, 4.221], [0.025, 9.885, 2.283], [7.153, 5.226, 3.495], [3.991, 2.535, 6.948]]}}, "structure_relaxed_by_dft": {"cubic_cell_side_angstrom": 10.564, "positions_angstrom": {"Al": [[2.052, 2.544, 2.07], [2.995, 7.433, 6.581], [0.256, 1.743, 0.16], [4.11, 5.547, 2.121], [2.152, 5.354, 8.08], [9.81, 3.348, 3.006], [8.093, 10.108, 4.845], [2.395, 10.39, 0.58], [5.381, 10.147, 0.229], [9.641, 4.781, 5.599], [6.242, 7.89, 1.206], [3.002, 3.727, 10.022], [10.346, 3.125, 7.794], [0.503, 9.154, 5.321], [9.721, 6.024, 8.218], [9.221, 7.457, 10.457], [7.746, 10.467, 8.4], [2.047, 4.85, 4.967]], "O": [[3.021, 0.917, 5.644], [1.139, 0.39, 9.825], [9.542, 5.674, 10.137], [8.658, 10.119, 3.174], [1.677, 5.96, 3.666], [4.037, 9.075, 3.634], [4.352, 1.39, 8.399], [5.974, 1.27, 2.999], [1.837, 2.723, 0.235], [4.698, 3.402, 10.393], [7.469, 7.359, 0.035], [6.744, 2.05, 0.725], [2.116, 8.231, 5.276], [2.9, 3.716, 8.215], [8.173, 1.155, 5.454], [2.326, 8.874, 10.029], [6.919, 6.702, 5.144], [6.522, 7.219, 2.804], [4.753, 6.603, 8.745], [7.239, 9.182, 7.367], [4.848, 8.493, 0.16], [10.092, 8.597, 0.816], [8.922, 3.636, 6.796], [6.611, 9.711, 1.454], [5.186, 6.16, 0.716], [10.171, 3.261, 1.286], [2.643, 5.713, 6.365], [5.532, 4.395, 2.685], [9.4, 10.155, 8.845], [4.024, 0.582, 0.624], [8.448, 2.269, 2.997], [3.199, 3.996, 1.909], [9.855, 2.709, 9.458], [0.903, 9.507, 7.08], [0.604, 3.974, 5.53], [6.382, 9.562, 4.653], [9.311, 0.758, 0.894], [9.232, 4.787, 3.884], [1.197, 0.919, 1.627], [2.94, 6.899, 1.494], [7.573, 1.61, 7.949], [9.693, 6.333, 6.416], [7.275, 3.995, 9.576], [2.335, 7.237, 8.239], [2.023, 9.251, 2.0], [9.241, 8.957, 5.568], [0.622, 0.253, 4.522], [0.875, 2.762, 3.428], [5.782, 3.416, 7.465], [0.71, 1.888, 6.956], [6.439, 0.116, 9.547], [7.878, 6.298, 8.176], [3.435, 1.678, 2.961], [7.981, 4.803, 1.589], [2.57, 5.457, 9.928], [0.432, 4.796, 8.128], [0.403, 8.342, 3.617], [5.528, 1.637, 5.646], [7.01, 3.983, 4.996], [2.924, 3.312, 5.163], [4.64, 7.834, 6.149], [4.139, 6.538, 3.692], [10.091, 7.648, 8.875]], "Ta": [[7.745, 0.855, 1.972], [5.399, 7.868, 4.449], [7.205, 2.563, 6.218], [3.403, 7.236, 10.096], [1.389, 1.905, 5.215], [2.295, 7.749, 3.263], [8.833, 4.038, 0.134], [0.527, 9.387, 8.842]], "Zr": [[4.939, 2.645, 1.817], [6.347, 5.859, 9.541], [5.992, 2.175, 9.237], [7.992, 7.605, 6.567], [4.562, 0.481, 4.231], [0.003, 9.868, 2.287], [7.185, 5.26, 3.463], [4.001, 2.537, 6.881]]}}, "run_times": ["melt and quench on the learned potential PET-MAD-S 1.6 (with VASP's single points, to correct its pressure), 6 runs (97 to 100 atoms): 5,666 to 6,826 s each on 4 vCPUs (AMD EPYC).", "r²SCAN+rVV10 relaxation in VASP, 6 runs (97 to 100 atoms): 208 to 1,193 s each on 16 vCPUs (AMD EPYC, Intel Xeon).", "r²SCAN response to a field in VASP, 4 runs (97 to 100 atoms): 681 to 1,094 s each on 16 vCPUs (AMD EPYC, Intel Xeon).", "r²SCAN+rVV10 force constants in VASP, 4 runs (97 to 100 atoms): 351 to 567 s each on 16 vCPUs (AMD EPYC).", "r²SCAN+rVV10 elastic constants in VASP, 6 runs (97 to 100 atoms): 543 to 970 s each on 16 vCPUs (AMD EPYC, Intel Xeon).", "HSE06 levels in VASP, 4 runs (97 to 100 atoms): 129 to 170 s each on 16 vCPUs (Intel Xeon).", "r²SCAN optical spectrum in VASP, 4 runs (97 to 100 atoms): 385 to 429 s each on 16 vCPUs (AMD EPYC, Intel Xeon)."]}